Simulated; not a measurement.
{"formula": "Rb2KNaBr4", "space_group": "P2/m", "property": "electric field gradients and quadrupole couplings", "method": {"name": "r²SCAN+rVV10", "program": "dft", "known_error": "In our tests on 74 crystals, 83 quadrupole couplings of various elements lay typically 10% from the measured ones, and within 25% four times in five, though small ones can be far off."}, "notes": ["The gradients are for atoms at rest. Vzz is the tensor's principal value of largest size. A coupling is the size of eQVzz/h, for the isotope's tabulated quadrupole moment Q (Stone, IAEA, INDC(NDS)-0833, 2021). A site's number counts its element's sites in the structure's order.", "The remaining notes are on the crystal's structure and ground state.", "The gap of a halide in r²SCAN+rVV10 is typically 25 to 35% too narrow, by our tests."], "structure": {"cell": {"a": 7.984, "b": 4.604, "c": 8.069, "beta": 109.13}, "sites": [["Rb", "1a", 0, 0, 0], ["Rb", "1e", 0.5, 0.5, 0], ["K", "1f", 0, 0.5, 0.5], ["Na", "1g", 0.5, 0, 0.5], ["Br", "2m", 0.2555, 0, 0.7272], ["Br", "2n", 0.2709, 0.5, 0.279]], "relaxed_in": "r²SCAN+rVV10", "starting_structure": "a calculated one from the Alexandria database"}, "values": {"sites": {"Rb1": {"Vzz_1e21_V_per_m2": -1.66, "asymmetry": 0.43, "isotope": "87Rb", "quadrupole_coupling_size_MHz": 5.35, "highest_NQR_line_MHz": 2.76}, "Rb2": {"Vzz_1e21_V_per_m2": -2.41, "asymmetry": 0.47, "isotope": "87Rb", "quadrupole_coupling_size_MHz": 7.77, "highest_NQR_line_MHz": 4.02}, "K": {"Vzz_1e21_V_per_m2": 0.75, "asymmetry": 0.66, "isotope": "39K", "quadrupole_coupling_size_MHz": 1.1, "highest_NQR_line_MHz": 0.588}, "Na": {"Vzz_1e21_V_per_m2": 0.174, "asymmetry": 0.13, "isotope": "23Na", "quadrupole_coupling_size_MHz": 0.437, "highest_NQR_line_MHz": 0.219}, "Br1": {"Vzz_1e21_V_per_m2": 3.32, "asymmetry": 0.13, "Vzz_axis": "towards a neighbouring Na", "isotope": "79Br", "quadrupole_coupling_size_MHz": 24.8, "highest_NQR_line_MHz": 12.4}, "Br2": {"Vzz_1e21_V_per_m2": -3.29, "asymmetry": 0.3, "Vzz_axis": "along its bonds to K and Rb", "isotope": "79Br", "quadrupole_coupling_size_MHz": 24.5, "highest_NQR_line_MHz": 12.4}}}, "ground_state": {"method": "r²SCAN+rVV10", "program": "dft", "energy_above_hull_meV_per_atom": 26, "magnetic_order": "none"}, "notes_on_the_results": {"notes": ["By Löwdin's projections, Br1's p orbital along the axis of Vzz holds 1.92 electrons, and the two across it 1.93 each on average; Br2's p orbital along the axis of Vzz holds 1.93 electrons, and the two across it 1.92 each on average. These counts move charge from anions to cations, so they compare only between sites with like neighbours, and to about 0.03 electron. In our tests an imbalance of under 0.2 electron followed the gradient poorly."]}, "run_times": {"this_property": ["r²SCAN+rVV10 single point with electric field gradients (8 atoms, 128 k-points): 18 s on 4 vCPUs (Intel Xeon).", "r²SCAN+rVV10 single point (8 atoms, 128 k-points): 33 s on 4 vCPUs (Intel Xeon).", "Together these used 3.4 vCPU-minutes."]}}